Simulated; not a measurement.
{"formula": "NaAu(IO3)4", "space_group": "P1", "property": "point defect", "of": {"defect": "interstitial Au"}, "method": {"name": "r²SCAN supercell at one k-point, searched from several starting structures in PBEsol, corrected for its size, and set against HSE06's band edges", "program": "VASP 6.6.1, with our DFT code for the band edges and the permittivity, and pydefect 0.10.1 for the correction"}, "notes": ["Charges from +3 to −1 were calculated, in a supercell of 72 atoms whose images lie 10.4 Å apart. There, at one mean-value k-point, away from Γ, VASP relaxed twelve defect structures with PBEsol, and then, with r²SCAN, the best at each charge that the defect held. A relaxation stops, often at its first step in the second functional, once it is predicted to gain under 4 meV more in the first or 8 meV in the second, and that gain is counted. One that runs out of steps may have up to 50 meV left. The size correction (after Kumagai and Oba) uses a static permittivity of 7.1 to 10.3 by axis.", "Each charge's spin was chosen at a k-point that splits degenerate levels, and in PBEsol unless another came close there, so a higher one may be the true one. Only its likeliest places were calculated, so a lower one may have been missed. Only the nearest neighbours are listed, so longer bonds may be left out.", "The remaining notes are on the crystal's structure and ground state.", "A real form can lie above another if it is made at high pressure or temperature. DFT can also misrank two forms, as r²SCAN puts rutile above anatase, and hcp Co above bcc.", "In our tests on compounds of Rh, Ir, Pd, Pt or Au with oxygen or a halogen, the gap in r²SCAN was typically 30 to 50% narrower than HSE06's, which may itself be too wide."], "caution": "Some of these results are doubtful; see the notes after them.", "values": {"stable_charges": null, "transition_levels": null, "formation_energy_with_fermi_level_at_valence_band_top_eV": null, "formation_energy_with_fermi_level_in_mid_gap_eV": null}, "structure": {"cell": {"a": 5.56, "b": 7.022, "c": 8.223, "alpha": 106.17, "beta": 95.71, "gamma": 110.17}, "sites": [["Na", "1a", -0.0083, -0.007, 0.0094], ["Au", "1a", 0.2297, 0.0044, 0.464], ["I", "1a", 0.3263, 0.6311, 0.1607], ["I", "1a", 0.331, 0.7065, 0.6967], ["I", "1a", 0.6397, 0.3518, 0.8476], ["I", "1a", 0.708, 0.3058, 0.3309], ["O", "1a", 0.0369, 0.382, 0.0881], ["O", "1a", 0.089, 0.7833, 0.5749], ["O", "1a", 0.1112, 0.7863, 0.2296], ["O", "1a", 0.1803, 0.7228, 0.8811], ["O", "1a", 0.3134, 0.233, 0.691], ["O", "1a", 0.3508, 0.2209, 0.3452], ["O", "1a", 0.4657, 0.6452, 0.3725], ["O", "1a", 0.4893, 0.3127, 0.0283], ["O", "1a", 0.6051, 0.9645, 0.7715], ["O", "1a", 0.6492, 0.6214, 0.8821], ["O", "1a", 0.7081, 0.046, 0.221], ["O", "1a", 0.8456, 0.3395, 0.5509]], "relaxed_in": "r²SCAN", "starting_structure": "a measured one from the Crystallography Open Database"}, "ground_state": {"method": "r²SCAN", "program": "our DFT code", "energy_above_hull_meV_per_atom": 7, "magnetic_order": "none"}, "notes_on_the_results": {"notes": ["The band edges are HSE06's, by our DFT code, 3.6 eV apart. Aligned by the mean electrostatic potential, HSE06's valence-band top lies 0.65 eV below r²SCAN's, and its conduction-band bottom 0.41 eV above r²SCAN's, whose gap is 2.53 eV with the supercell's settings. These values leave out spin–orbit coupling, which hardly changes the ground state's gap. Unless it is said below, a deep level stays put while those edges move, so its depth changes by that edge's shift.", "The defect's levels aren't settled, since at a charge of +3 the whole cell rearranged. Started from the same rearrangement, the perfect supercell gains nothing that matters in PBEsol, so the rearrangement is the defect's own, and reaches too far for this cell.", "The study goes on without counting those runs of the defect, so none of the numbers below is settled. As the Fermi level rises through the gap, the defect's charge goes from +3 to +2, then +1, then 0, then −1. (+3/+2) lies 0.36 eV above the valence-band top and 3.23 eV below the conduction-band bottom. (+2/+1) lies 1.16 eV above the valence-band top and 2.44 eV below the conduction-band bottom. (+1/0) lies 2.44 eV above the valence-band top and 1.15 eV below the conduction-band bottom. (0/−1) lies 3.21 eV above the valence-band top and 0.39 eV below the conduction-band bottom.", "At a charge of +3, it has 4 O at 2.03 to 2.07 Å, and one Na atom has moved 0.8 Å away from it. At a charge of +2, with one unpaired electron and 49% of the atoms' spin on one Au, it has 4 O at 2.15 to 2.27 Å. At a charge of +1, it has 2 O at 2.12 Å. At a charge of 0, with one unpaired electron and 54% of the atoms' spin on one Au, it has 2 O at 2.11 Å. At a charge of −1, it has 2 O at 2.10 Å.", "Formation energy, not settled: 1.46 eV with the Fermi level in mid-gap (−1.85 eV at the valence-band top and 1.72 eV at the conduction-band bottom), with a chemical potential, counted from the element at 0 K, of −0.36 eV for Au, in equilibrium with solid Au₂O₃ from the Materials Project and solid NaIO₃ from the Materials Project. By these energies the crystal can't form from I₂ and O₂ at 1000 K and 1 bar (−1.06 eV for I and −1.10 eV for O), so the growth that needs the least of those gases is taken, whether or not it is the best. Where the energy is below zero, the defect would form until it had moved the Fermi level.", "At a charge of +2 the defect can capture an electron from the conduction-band bottom, which frees 2.44 eV. Its luminescence isn't settled, since its levels aren't, so these numbers are only for information. The atoms then move, by 6.3 amu^½ Å in mass-weighted distance, and give 0.96 eV to phonons, so the emission peaks at 1.47 eV. Of that relaxation, 0.23 eV is the correction for the cell's size, mostly for the ions' polarisation beyond it. The motion and its forces are only those within the cell. By the forces that set off that motion, the phonons' mean energy is 35 meV, and so the Huang–Rhys factor is 27. That makes the band 0.44 eV wide at half its height in the cold, and 0.56 eV at 300 K. The two states' parabolas cross 0.56 eV up, which is the classical barrier to capture without light. Any error in HSE06's gap passes into these energies.", "At a charge of +3 and −1 at least one starting structure didn't settle, or rearranged the whole cell, and is left out. Where Au has a partly filled d or f shell, its levels are less sure, since r²SCAN misplaces such a shell.", "These further numbers aren't settled. Another state at a charge of +3 isn't counted, since the whole cell rearranged. If it is counted, then by r²SCAN's own states, at +3, +2, +1, 0 and −1, (+3/+2) lies 0.98 eV above the valence-band top.", "The remaining notes are on the crystal's structure and ground state.", "The crystal lies 7 meV per atom above another structure of this formula, a measured one (COD 4336341) in space group P2_1/c."], "on_the_method": {"known_error": "This sort of defect wasn't checked systematically, but donors' levels deeper than 0.1 eV were 0.4 eV from measured ones on average, and anion vacancies' 0.6 eV; formation energies were 0.5 eV off for Schottky and Frenkel pairs, nearly all in halides, and a like calculation of neutral oxygen vacancies was 0.8 eV off."}}, "run_times": {"this_property": ["Our DFT code, r²SCAN single point (18 atoms, 48 k-points): 43 s on 4 vCPUs (Intel Xeon).", "Our DFT code, HSE06 single point with band energies (18 atoms, 48 k-points, bands at 5 k-points): 3.5 min on 16 vCPUs (AMD EPYC).", "Our DFT code, r²SCAN single point with band energies (18 atoms, 72 k-points, bands at 4 k-points): 12 s on 16 vCPUs (AMD EPYC).", "Our DFT code, r²SCAN DFPT Γ-point phonons, permittivity and Born charges with their ground state (18 atoms, 60 k-points, further k-points of its own for the field's response): 1.8 min on 16 vCPUs (AMD EPYC).", "pydefect, finite-size charge corrections, 17 runs: 3 to 5 s each on 4 vCPUs (AMD EPYC), summing to 57 s.", "Its runs, timed or not, include those on the perfect crystal, and any on an element, but not those behind its hull of competing phases."]}}